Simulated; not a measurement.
{"formula": "La7Co2In3", "space_group": "Cmmm", "property": "magnetic ground state among collinear orders", "method": {"name": "r²SCAN", "program": "dft", "known_error": "On metals of V to Ni other than oxides and halides in our tests, it told rightly whether a magnet has a net moment or is an antiferromagnet in 82 of 96, made strong magnets' net moments 14% too large on average, and gave moments to 13 of 22 that have no magnetic order. Its competing phases and elements may have used any of our builds. Put on one zero, their energies agreed within 0.13 meV per atom in nine of ten, but about one magnetic run in fifty ended in another state."}, "notes": ["r²SCAN puts the magnetic metals Cr, Fe and Co too low in energy beside many of their compounds, so one that has been made can seem unstable, most of all where that element is among its competing phases."], "structure": {"cell": {"a": 5.146, "b": 26.375, "c": 5.284}, "sites": [["La", "2a", 0, 0, 0], ["La", "4i", 0, 0.2083, 0], ["La", "4i", 0, 0.3974, 0], ["La", "4j", 0, 0.0969, 0.5], ["Co", "4i", 0, 0.1022, 0], ["In", "2c", 0.5, 0, 0.5], ["In", "4j", 0, 0.2938, 0.5]], "relaxed_in": "r²SCAN", "starting_structure": "a calculated one from the Alexandria database"}, "values": {"magnetic_order": "none", "kind_of_order_is_decided_in_this_method": true, "net_moment_μB_per_formula_unit": 0.0}, "ground_state": {"method": "r²SCAN", "program": "dft", "energy_above_hull_meV_per_atom": 55}, "notes_on_the_results": {"notes": ["No lower state came from starting with parallel or opposed spins."]}}